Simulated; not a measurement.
{"formula": "BeSiN2", "space_group": "I-42d", "property": "band gap under pressure", "method": {"name": "r²SCAN, from cells of slightly less and more volume with the shape and atoms relaxed, at 0 K", "program": "dft", "known_error": "In our tests of r²SCAN on nine mostly stiff crystals without moments, the gap's dE/d ln V was on average 1.0 eV from the measured one and its dE/dP 7 meV per GPa, though a soft crystal's error per GPa can be many times that."}, "notes": ["The remaining notes are on the crystal's structure and ground state.", "The gap in r²SCAN is typically 20 to 30% too narrow, by our tests."], "caution": "Some of these results are doubtful; see the notes after them.", "structure": {"cell": {"a": 4.051, "c": 8.116}, "sites": [["Be", "4a", 0, 0, 0], ["Si", "4b", 0, 0, 0.5], ["N", "8d", 0.2558, 0.25, 0.125]], "relaxed_in": "r²SCAN", "starting_structure": "a calculated one from the Alexandria database"}, "values": {"gap_slope_with_pressure_meV_per_GPa": 1.0, "gap_slope_with_log_volume_eV": -0.25, "least_direct_gap_slope_with_log_volume_eV": -0.25, "hydrostatic_bulk_modulus_GPa": 238}, "ground_state": {"method": "r²SCAN", "program": "dft", "energy_above_hull_meV_per_atom": 0, "band_gap_eV": 4.2, "magnetic_order": "none"}, "notes_on_the_results": {"notes": ["With 2% less and more volume (steps of 0.02 in ln V), and the shape and atoms relaxed, the pressure changes by +4.94 and −4.59 GPa, which is a bulk modulus of 238 GPa. Each 1% of volume changes a by 0.36% and c by 0.28%.", "The r²SCAN gap changes by +5 meV when squeezed and by −5 meV when stretched, so dE/d ln V is −0.25 eV and dE/dP is 1.0 meV per GPa.", "The gap stays direct, so the least direct gap has nearly the same slope.", "A slope of under 1 eV in the volume is within the method's error, so even its sign is unsure."]}, "run_times": {"this_property": ["r²SCAN relaxation in a fixed cell, 5 runs (8 atoms, 600 k-points): from 6 s (2 steps) to 11 s (3 steps) on 4 vCPUs (AMD EPYC), summing to 42 s.", "r²SCAN single point with band energies, 3 runs (8 atoms, 128 k-points, bands at 49 k-points): 6 to 7 s each on 4 vCPUs (AMD EPYC), summing to 19 s.", "Together these used 4.1 vCPU-minutes."]}}